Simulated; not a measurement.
{"subject": "Segregation of Cu in place of Si to the coincidence interface of Si-terminated CoSi2(111) with N-terminated wurtzite AlN(000-1)", "series": ["Guests in place of Si at the coincidence interface of Si-terminated CoSi2(111) with N-terminated wurtzite AlN(000-1), in which the guest changes", "Cu in place of Si at the interfaces of CoSi2 (fluorite), in which the other material or the faces that meet changes"], "method": "Plane-wave PAW r²SCAN, at a cutoff of 510 eV, with no spin–orbit coupling, zero-point energy or entropy. The periodic cell has 212 sites and one guest for every 1.10 nm² of the interface, 11.3 Å from its images. Its size is fixed, and its second interface, whose atoms are held, is 12.4 Å away across the CoSi2. The learned potential PET-MAD proposed forms at the interface from 94 starts. r²SCAN relaxed 9 of those forms, mostly the likeliest to be lowest. The perfect crystal, in a cell of 96 sites, was searched likewise. Throughout, the perfect crystal included, the guest replaces one Si atom. It may prefer another sort of site, which isn't compared here. A guest beside a vacancy wasn't tried, and a large one may lie lower there. Nor was it tried on the sites of the AlN or inside that, where it may lie lower. Relaxations ran to 0.015 eV/Å, looser than the program's default, on 4 k-points with a Gaussian smearing of 0.25 eV. Each energy is a single point on 25 k-points, at a smearing of 0.15 eV, with a search for lower electronic states, extrapolated to no smearing. In those the program solves a few k-points and interpolates to the rest, which isn't its default, and the search's trials take a coarser mesh. The other cells' meshes are about as dense. The other methods are such single points on r²SCAN's lowest structures, scaled to their own volume of CoSi2: PBEsol (480 eV, lengths × 0.9993) and RPBE (480 eV, lengths × 1.0144). Neighbours are an element's atoms up to 1.25 times as far as its nearest. A segregation energy is a form's energy less that of the guest's lowest form in the perfect crystal, so a negative one means that the interface binds it. Whether the guest would dissolve or precipitate isn't tested.", "known_errors": "In our tests on 6 cases at interfaces, twice the area moved the lowest segregation energy by 0.04 eV on average (8% of the mean size, and at most 0.11 eV), and the change in the work of separation by 0.07 eV on average (8% of the mean size, and at most 0.18 eV). Harder searches on other potentials found a form over 0.05 eV lower, in the bulk or at the interface, in none of 20 random cases, and on the faces in 4 of 20. None of those tests had a compound wire or SiO2. ", "lab_check": "Too few measurements could be compared to pass or fail our segregation energies at interfaces. Against the only one, a loosely measured enthalpy at Al's interface with Al₂O₃, r²SCAN bound the guest too weakly, by 57% of the measured size.", "clean_interface": {"method": "r²SCAN", "surface_cells_of_wire_and_partner": [9, 13], "angle_between_their_shortest_lattice_vectors_deg": 13.9, "wire_strain_percent": 0, "partner_principal_strains_percent": [0.7, 0.7], "wire_thickness_A": 12.4, "partner_thickness_A": 10.2, "wire_atoms_in_a_full_layer": 27, "wire_atoms_added_at_the_interface": 0, "wires_outer_layers": [{"atoms": 27, "spacing_from_the_partners_first_layer_A": 2.49}], "pairs_across_the_interface": {"Co-Al": {"shortest_A": 2.85, "within_2.96_A": {"pairs_per_nm2": 0.9, "mean_A": 2.85}}, "Co-N": {"shortest_A": 2.1, "within_2.36_A": {"pairs_per_nm2": 2.7, "mean_A": 2.16}}, "Si-Al": {"shortest_A": 2.71, "within_2.78_A": {"pairs_per_nm2": 5.4, "mean_A": 2.74}}, "Si-N": {"shortest_A": 1.81, "within_2.18_A": {"pairs_per_nm2": 9.1, "mean_A": 1.85}}}, "a_layer_of_the_wire": "It has 3 planes, over which its values are means. The outermost plane is 1.77 Å from the partner's first layer.", "work_of_separation_J_m2": 3.28, "work_of_adhesion_against_a_perfect_face_J_m2": 3.28, "work_of_parting_one_layer_within_the_wire_J_m2": 2.78, "found_by": "learned potentials' searches over translations and the number of the wire's formula units, with the lowest forms relaxed in r²SCAN. The orientation and termination were chosen, and the interface was kept sharp."}, "in_the_perfect_crystal": [{"form": "in place of Si", "r²SCAN": {"site_without_the_guest": {"neighbours": "4 Co at a mean 2.30 Å and 6 Si at a mean 2.66 Å", "Voronoi_volume_A3": 13.5}, "guest_to_neighbours_A": {"Co": [2.33, 2.33, 2.33, 2.33], "Si": [2.67, 2.67, 2.67, 2.67, 2.67, 2.67]}, "guest_Voronoi_volume_A3": 13.8, "largest_move_of_the_host_A": 0.03, "guest_Bader_charge_e": 0.09, "guest_Hirshfeld_moment_muB": 0.0}, "PBEsol": {"guest_Hirshfeld_moment_muB": 0.0}, "RPBE": {"guest_Hirshfeld_moment_muB": 0.0}}], "at_the_interface": [{"form": "in place of Si, 0.8 Å from the plane", "such_places_per_nm2": 0.91, "r²SCAN": {"site_without_the_guest": {"neighbours": "1 N at a mean 1.84 Å, 3 Co at a mean 2.33 Å and 2 Si at a mean 2.42 Å", "Voronoi_volume_A3": 12.0}, "guest_off_that_site_A": 0.47, "guest_to_neighbours_A": {"Si": [2.32, 2.34, 2.69], "N": [2.35, 2.63], "Co": [2.51, 2.53, 2.59], "Al": [2.76, 3.02, 3.27]}, "guest_Voronoi_volume_A3": 13.2, "largest_move_of_the_host_A": 0.6, "guest_Bader_charge_e": 0.1, "guest_Hirshfeld_moment_muB": 0.0, "segregation_energy_eV": -1.3}, "PBEsol": {"guest_Hirshfeld_moment_muB": 0.0}, "RPBE": {"guest_Hirshfeld_moment_muB": 0.0}}, {"form": "in place of Si, 2.4 Å from the plane", "such_places_per_nm2": 0.91, "r²SCAN": {"site_without_the_guest": {"neighbours": "4 Co at a mean 2.37 Å and 5 Si at a mean 2.57 Å", "Voronoi_volume_A3": 13.3}, "guest_to_neighbours_A": {"Si": [2.26, 2.29, 2.5, 2.52, 2.77], "Co": [2.45, 2.46, 2.52, 2.76]}, "guest_Voronoi_volume_A3": 13.3, "largest_move_of_the_host_A": 0.34, "guest_Bader_charge_e": -0.12, "guest_Hirshfeld_moment_muB": 0.0, "segregation_energy_eV": -1.0}}, {"form": "in place of Si, 2.4 Å from the plane", "such_places_per_nm2": 0.91, "r²SCAN": {"site_without_the_guest": {"neighbours": "4 Co at a mean 2.40 Å and 6 Si at a mean 2.64 Å", "Voronoi_volume_A3": 13.6}, "guest_to_neighbours_A": {"Si": [2.28, 2.42, 2.54, 2.58, 2.71], "Co": [2.46, 2.47, 2.55, 2.69]}, "guest_Voronoi_volume_A3": 13.7, "largest_move_of_the_host_A": 0.26, "guest_Bader_charge_e": -0.06, "guest_Hirshfeld_moment_muB": 0.0, "segregation_energy_eV": -0.96}}, {"form": "in place of Si, 1.0 Å from the plane", "such_places_per_nm2": 0.91, "r²SCAN": {"site_without_the_guest": {"neighbours": "1 N at a mean 1.88 Å, 3 Co at a mean 2.43 Å and 2 Si at a mean 2.51 Å", "Voronoi_volume_A3": 13.2}, "guest_off_that_site_A": 0.42, "guest_to_neighbours_A": {"Si": [2.35, 2.37, 2.61], "N": [2.46, 2.85], "Co": [2.57, 2.59, 2.64], "Al": [2.82, 3.33]}, "guest_Voronoi_volume_A3": 14.4, "largest_move_of_the_host_A": 0.29, "guest_Bader_charge_e": 0.13, "guest_Hirshfeld_moment_muB": 0.01, "segregation_energy_eV": -0.91}}, {"form": "in place of Si, 2.3 Å from the plane", "such_places_per_nm2": 0.91, "r²SCAN": {"site_without_the_guest": {"neighbours": "4 Co at a mean 2.31 Å and 5 Si at a mean 2.55 Å", "Voronoi_volume_A3": 12.7}, "guest_to_neighbours_A": {"Si": [2.29, 2.32, 2.39, 2.53, 2.85], "Co": [2.42, 2.45, 2.54, 2.59]}, "guest_Voronoi_volume_A3": 13.2, "largest_move_of_the_host_A": 0.52, "guest_Bader_charge_e": -0.15, "guest_Hirshfeld_moment_muB": 0.01, "segregation_energy_eV": -0.86}}, {"form": "in place of Si, 1.0 Å from the plane", "such_places_per_nm2": 0.91, "r²SCAN": {"site_without_the_guest": {"neighbours": "1 N at a mean 1.88 Å, 3 Co at a mean 2.31 Å and 3 Si at a mean 2.52 Å", "Voronoi_volume_A3": 12.2}, "guest_to_neighbours_A": {"N": [2.12], "Si": [2.33, 2.42, 2.43], "Co": [2.42, 2.54, 2.56], "Al": [2.62]}, "guest_Voronoi_volume_A3": 13.2, "largest_move_of_the_host_A": 0.31, "guest_Bader_charge_e": 0.14, "guest_Hirshfeld_moment_muB": 0.0, "segregation_energy_eV": -0.71}}, {"form": "in place of Si, 3.5 Å from the plane (the roomiest site)", "such_places_per_nm2": 0.91, "r²SCAN": {"site_without_the_guest": {"neighbours": "4 Co at a mean 2.38 Å and 5 Si at a mean 2.75 Å", "Voronoi_volume_A3": 15.5}, "guest_off_that_site_A": 0.33, "guest_to_neighbours_A": {"Co": [2.39, 2.49, 2.55, 2.55], "Si": [2.5, 2.51, 3.0, 3.01, 3.04]}, "guest_Voronoi_volume_A3": 16.0, "largest_move_of_the_host_A": 0.24, "guest_Bader_charge_e": 0.08, "guest_Hirshfeld_moment_muB": 0.0, "segregation_energy_eV": -0.54}}, {"form": "in place of Si, 0.7 Å from the plane (the tightest site)", "such_places_per_nm2": 0.91, "r²SCAN": {"site_without_the_guest": {"neighbours": "1 N at a mean 1.81 Å, 3 Co at a mean 2.27 Å and 3 Si at a mean 2.49 Å", "Voronoi_volume_A3": 11.2}, "guest_to_neighbours_A": {"N": [2.02], "Co": [2.34, 2.4, 2.48], "Si": [2.38, 2.4, 2.42], "Al": [2.78, 2.9, 3.02]}, "guest_Voronoi_volume_A3": 12.3, "largest_move_of_the_host_A": 0.3, "guest_Bader_charge_e": 0.02, "guest_Hirshfeld_moment_muB": 0.0, "segregation_energy_eV": -0.02}}], "lowest_form": {"segregation_energy_eV": {"r²SCAN": -1.3, "PBEsol": -1.11, "RPBE": -1.16}, "agreement": "The methods agree on the sign. In r²SCAN, PBEsol and RPBE the interface binds the guest. They span 0.19 eV, or 15% of the largest."}, "cohesion": {"method": "The cell is parted between its two materials by 13 Å of vacuum, with a dipole correction, and relaxed. The change in the work of separation is the guest's energy on the faces less that in its lowest form at the interface (Rice and Wang's measure), so a positive one strengthens it and a negative one embrittles it. This is ideal brittle parting, with no plasticity, and it matters only as far as the guest gathers there. r²SCAN relaxed 13 of the potential's forms on the faces. The two materials stay joined at the cell's second interface.", "lab_check": "This sort missed its lab check, of the sign of a guest's effect on adhesion. With the guest in the lowest form that counted on either face, r²SCAN (in some cases r²SCAN+rVV10) had the right sign in 12 of 13 cases where it lowers a measured adhesion, and in 6 of 11 where it raises one (3 of 11 before we found values on oxides' faces unsound, and stopped counting them). With the guest kept on the wire's face those were 9 of 13 and 9 of 11. Most of the measurements are loose, and a bare face can be far more reactive than a real one.", "doubts": ["Some of these results are doubtful; see the notes after them."], "with_the_guest_on_the_face_of_the_wire": {"form": "0.5 Å beyond the outermost plane of the face of CoSi2, with one Si site left empty 1.9 Å away", "r²SCAN": {"site_without_the_guest": {"neighbours": "4 Co at a mean 2.31 Å and 6 Si at a mean 2.62 Å", "Voronoi_volume_A3": 13.2}, "guest_off_that_site_A": 1.92, "guest_to_neighbours_A": {"Si": [2.31, 2.32, 2.32], "Co": [2.43, 2.43, 2.43]}, "largest_move_of_the_host_A": 0.16, "guest_Bader_charge_e": -0.02, "guest_Hirshfeld_moment_muB": 0.0, "change_in_work_function_eV": -0.18, "segregation_energy_eV": -0.7}, "PBEsol": {"guest_Hirshfeld_moment_muB": 0.0}, "RPBE": {"guest_Hirshfeld_moment_muB": 0.0}, "change_in_work_of_separation_eV_per_guest": {"r²SCAN": 0.6, "PBEsol": 0.67, "RPBE": 0.56}}, "with_the_guest_on_the_face_of_the_other_material": {"form": "1.2 Å beyond the outermost plane of the face of AlN, with one Si site left empty on the other face", "r²SCAN": {"site_without_the_guest": {"neighbours": "3 Co at a mean 2.27 Å and 3 Si at a mean 2.61 Å"}, "guest_to_neighbours_A": {"N": [2.05, 2.05, 2.11], "Al": [2.5, 2.54, 2.54]}, "largest_move_of_the_host_A": 0.22, "guest_Bader_charge_e": 0.77, "guest_Hirshfeld_moment_muB": 0.45, "change_in_work_function_eV": -0.45}, "PBEsol": {"guest_Hirshfeld_moment_muB": 0.42}, "RPBE": {"guest_Hirshfeld_moment_muB": 0.41}}, "notes_on_the_results": {"doubts": ["In r²SCAN, PBEsol and RPBE, on the faces, the cell without the guest is magnetic, and the guest can change its moments.", "The clean CoSi2 parts more easily within itself, so this isn't where the joint would break, and its own atoms may also gain by staying on the other face."]}}, "structure": {"about": "The lowest form at the interface, relaxed in r²SCAN, in Å, from the guest outwards. The interface is normal to z.", "cell": [[11.276, 0.0, 0.0], [-5.638, 9.765, 0.0], [-1.147, 0.171, 22.609]], "atoms": "Cu 0.00 0.00 0.00; Si -1.63 -0.95 -1.35; Si 0.34 1.93 -1.27; N -1.27 0.11 1.97; Co 0.73 -2.39 -0.25; Co -2.03 1.26 -0.84; Co 2.34 1.07 -0.31; N 1.69 0.89 1.81; Si 2.08 -0.95 -1.42; Al -0.04 1.40 2.38; N 0.83 -2.15 1.84; Al -0.86 -1.63 2.39; Al 2.06 -0.85 2.40; Si -1.18 3.20 0.01; Si 0.30 -1.92 -2.83; Si -1.74 -3.08 -0.06; Si -1.56 1.41 -2.99; N -0.66 3.18 1.77; Si 2.23 1.33 -2.79; Al -2.93 0.61 2.55; Si 3.89 -0.65 0.19; Si -4.03 -0.20 0.18; N -2.10 -2.98 1.74; Co -1.54 -0.77 -3.66; Si 2.30 3.54 -0.03; Co -3.60 -2.04 -0.95; Co 2.09 -0.73 -3.69; Co 0.36 2.50 -3.52; Al 3.01 2.04 2.38; Si -3.80 2.11 0.27; Co 0.46 4.19 -1.12; N 3.87 -1.25 1.89; Si 0.47 -4.20 -1.50; N -0.02 1.41 4.31; Si 0.28 0.36 -4.53; Si 2.51 -3.93 0.07; N -3.53 2.33 2.04; N -4.24 -0.61 1.93; N -0.90 -1.67 4.31; Al 1.17 -3.88 2.43; Co 3.91 -2.46 -1.06; Si 3.97 2.34 -1.27; N 2.48 3.81 1.76; N 2.13 -0.88 4.31; Al 0.74 4.39 2.29; Al -2.32 3.69 2.47; Al -1.30 0.11 4.87; Si -3.48 -1.83 -3.16; Al -3.87 -2.41 2.30; Co -3.27 3.86 -0.95; Al 1.70 0.88 4.89; Al 0.84 -2.14 4.88; Si 3.99 -1.77 -3.17; N -3.05 0.61 4.41; Co 0.32 -3.99 -3.76; Co -3.51 2.43 -3.45; N 2.91 -4.29 1.83; Al -1.76 -4.76 2.31; Si -1.55 -2.88 -4.61; Si -3.46 0.34 -4.46; N 3.01 2.11 4.31; Al 4.26 -3.05 2.35; Si 0.31 4.75 -3.25; Al 5.25 -0.10 2.51; Si 2.12 -2.87 -4.60; Al -0.47 3.14 4.89; Si -1.61 3.55 -4.45; Co 4.05 2.54 -3.53; Si 5.69 -1.02 -1.42; N 1.24 -3.92 4.32; Si 4.01 0.40 -4.46; Al -2.19 -2.93 4.84; Co -5.99 1.14 0.00; N -2.23 3.65 4.35; N 0.81 4.38 4.22; Si 2.18 3.56 -4.51; Si -5.39 1.38 -2.64; N -3.92 -2.42 4.23; Si -1.59 -0.73 -6.01; Al 3.86 -1.38 4.91; Si 4.14 -4.63 -1.55; Si 2.14 -0.73 -6.01; Si 0.29 2.50 -5.96; Al -5.26 2.78 2.61; Al -3.50 2.36 4.97; N -1.76 -4.69 4.23; Si -3.48 4.63 -3.08; Al -4.34 -0.67 4.92; Si -5.49 3.76 0.08; Al 2.56 3.85 4.86; Co 3.99 -3.94 -3.72; N 5.21 -0.16 4.39; N 4.30 -3.13 4.26; Si 5.92 -3.44 -0.16; Co 0.27 0.35 -6.86; N -1.32 0.11 6.77; N -6.49 1.58 1.99; Co 5.90 -0.67 -3.66; N 1.70 0.88 6.80; N 0.86 -2.14 6.76; N 5.99 -3.57 1.69; Al 2.99 -4.36 4.91; Si 0.28 -3.99 -6.06; Si -3.49 2.49 -5.88; N -5.63 4.44 1.81; N -5.24 2.85 4.45; Al -0.04 1.35 7.37; N -0.47 3.12 6.80; Al -0.89 -1.65 7.28; Co -3.47 0.36 -6.75; Si 4.04 2.51 -5.93; Co -1.57 -2.88 -6.91; N -2.20 -2.93 6.74; Al 2.13 -0.87 7.38; Co 2.13 -2.88 -6.89; Co -1.62 3.58 -6.71; Si -5.34 3.53 -4.45; Si 0.28 -1.80 -7.62; Si -1.61 1.45 -7.56; Co 4.03 0.36 -6.76; N 3.87 -1.39 6.81; Co 2.17 3.57 -6.77; Si 5.89 -2.84 -4.56; Al -3.06 0.58 7.39; Si 2.16 1.42 -7.59; N -3.50 2.36 6.86; N -4.36 -0.67 6.82; N 2.58 3.86 6.77; Si 4.01 -3.97 -6.04; Al 3.01 2.11 7.42; Al -6.55 1.59 4.96; Al 1.27 -3.87 7.39; Si 5.91 -0.71 -6.00; Al -2.21 3.63 7.39; Si -3.49 -1.79 -7.59; Al 6.04 -3.64 4.85; Co -7.18 4.59 -1.05; Al 0.85 4.36 7.37; N 3.01 -4.38 6.81; Al -3.91 -2.42 7.37; Si 4.03 -1.80 -7.59; Al -5.69 4.61 4.94; Si 0.27 4.68 -7.49; Al -1.76 -4.66 7.38; Si 7.81 -4.17 -1.60; Al 5.18 -0.15 7.43; Al 4.32 -3.13 7.38; Si 0.29 0.35 -9.14; Si -7.25 4.78 -3.24; Co -5.36 3.57 -6.73; N -0.89 -1.66 9.14; Si -5.36 1.43 -7.55; N -0.08 1.33 9.27; Co 5.90 -2.88 -6.82; Si -3.49 4.67 -7.54; Al -5.24 2.86 7.44; N 2.12 -0.85 9.28; Co 7.80 -3.95 -3.91; N -6.54 1.60 6.85; Si -3.49 0.39 -9.02; Si -1.60 -2.87 -9.17; N 6.05 -3.65 6.76; N -3.08 0.56 9.30; Si -1.64 3.61 -9.00; Si 2.13 -2.91 -9.16; Si 4.05 0.34 -9.03; Al -1.34 0.02 9.85; Si 2.15 3.57 -9.03; N -5.66 4.62 6.83; N 3.01 2.12 9.34; Al 0.79 -2.09 9.86; N 1.28 -3.83 9.28; Al 1.65 0.91 9.95; Co -1.62 1.46 -9.92; N -2.22 3.63 9.29; N 0.85 4.33 9.27; Co 2.22 1.39 -9.97; Al -0.48 3.10 9.84; N -3.87 -2.44 9.27; Al -2.11 -2.88 9.87; Co 0.27 -1.82 -10.36; N -1.72 -4.65 9.28; Si -1.63 -0.69 -10.48; Si 0.29 2.54 -10.37; N 5.18 -0.15 9.34; Co -3.48 -1.73 -9.96; Si 7.81 -3.98 -6.15; N 4.35 -3.13 9.28; Al 3.82 -1.41 9.92; Si 2.19 -0.73 -10.48; Al -3.45 2.32 9.93; Co 0.27 4.68 -9.76; Co 4.05 -1.81 -9.94; Al -4.37 -0.74 9.95; Al 2.60 3.92 9.93; Si -5.40 3.58 -8.99; N -5.22 2.86 9.35; Al 3.02 -4.37 9.84; Si 5.92 -2.88 -9.07; Si 0.26 -4.04 -10.46; Si -3.50 2.50 -10.38; Co -5.37 1.44 -9.93; Si 4.06 2.52 -10.40; Si -7.23 4.67 -7.56; Co -3.56 4.64 -9.90; Si 4.02 -4.02 -10.36; Si 5.90 -0.71 -10.40; Al -6.53 1.61 10.06; Al 6.08 -3.67 9.84; Al -5.59 4.65 9.95; Co -7.26 4.67 -9.91; Si 7.76 -3.98 -10.36"}, "run_times": ["relaxations with the learned potential PET-MAD, which propose the guest's sites, 3 runs (96 to 212 atoms): 56 to 743 s each on 16 vCPUs (Intel Xeon).", "r²SCAN relaxation, 16 runs (96 to 212 atoms): 70 to 517 s each on 8 vCPUs (AMD EPYC, AMD EPYC 9755, Intel Xeon).", "r²SCAN single point, with a search for lower electronic states, in the DFT code, 2 runs (96 atoms): 477 to 558 s each on 8 vCPUs (AMD EPYC).", "PBEsol stresses of the perfect crystal, for its lattice, in the DFT code (3 atoms): 6 s on 16 vCPUs (AMD EPYC).", "PBEsol single point, with a search for lower electronic states, in the DFT code, 2 runs (96 atoms): 275 to 290 s each on 8 vCPUs (AMD EPYC).", "RPBE stresses of the perfect crystal, for its lattice, in the DFT code (3 atoms): 6 s on 16 vCPUs (AMD EPYC).", "RPBE single point, with a search for lower electronic states, in the DFT code, 2 runs (96 atoms): 225 to 314 s each on 8 vCPUs (AMD EPYC, Intel Xeon).", "r²SCAN single point, with a search for lower electronic states, in the DFT code, 4 runs (212 atoms): 1,184 to 3,613 s each on 16 vCPUs (AMD EPYC, AMD EPYC 9755, Intel Xeon, Intel Xeon Platinum 8488C).", "r²SCAN single point, with a search for lower electronic states, in the DFT code, in which at least one calculation stopped for want of memory, 5 runs (212 atoms): 1,112 to 2,312 s each on 16 vCPUs (AMD EPYC, AMD EPYC 9755, Intel Xeon 6975P-C).", "r²SCAN single point, with a search for lower electronic states, in the DFT code, 7 runs (212 atoms): 76 to 144 s each on one H100.", "PBEsol single point, with a search for lower electronic states, in the DFT code, 3 runs (212 atoms): 28 to 91 s each on one H100.", "PBEsol single point, with a search for lower electronic states, in the DFT code (212 atoms): 445 s on 16 vCPUs (AMD EPYC).", "RPBE single point, with a search for lower electronic states, in the DFT code, 3 runs (212 atoms): 26 to 131 s each on one H100.", "RPBE single point, with a search for lower electronic states, in the DFT code, 2 runs (212 atoms): 35 to 84 s each on one H200.", "r²SCAN relaxation (212 atoms): 1,210 s on 16 vCPUs (AMD EPYC).", "r²SCAN relaxation, 14 runs (212 atoms): 29 to 76 s each on one H100.", "r²SCAN single point, with a search for lower electronic states, in the DFT code (212 atoms): 40 s on one H200.", "PBEsol single point, with a search for lower electronic states, in the DFT code (212 atoms): 91 s on one H200."]}